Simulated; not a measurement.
{"subject": "A step of wet etching: the Si–Si bond of SiH₂(OH)–SiH₂OH, attacked in water by OH⁻, with 3 further water molecules", "context": "The cluster is a free molecule that stands for one site of silicon, with no lattice to hold it. The etchant is met in TMAH, KOH and ammonia baths. Clusters and etchants are crossed systematically, so this needn't be a workable etch, and one step's rate isn't a film's etch rate.", "cluster_smiles": "O[SiH2:1][SiH2:2]O", "etchant_smiles": "[OH-:3]", "numbered_atoms": "1 is the centre, 2 leaves it, and 3 or an atom like it attacks. Protons on N, O, S and halogens are free to move, so the names are of the starting forms.", "total_charge": -1, "method": {"search": "A learned potential (OrbMol-v2), with a correction for the solvent that we fitted to DFT, searched at random for the complexes, intermediates and saddles, with protons passing directly or by way of the other molecules. It kept only paths on which the named etchant breaks the named bond, though a water may bind the centre too, and which leave the cluster's other bonds whole. So an attack by another of the molecules, on another bond or on a capping group may be faster. Most of that search ran on a quicker network that we taught to copy the potential, which then refined the lowest. All structures are closed shells, so no path by way of radicals, or of the solid's own electrons and holes, was searched.", "structures_and_vibrations": "B3LYP-D4 in PySCF, in a C-PCM continuum of water with SMD's radii (but at least 2 Å for metals), then converged the lowest candidates, followed each saddle downhill to both its ends by relaxations in short steps, and gave the vibrations, by differences of its forces. Its basis is def2-SVP on H to F, and def2-TZVP on heavier atoms without the main groups' f functions, with diffuse functions on N, chalcogens and halogens. Every structure, vibration and energy here is from DFT or beyond. ", "energies": "Final energies are single points by PySCF, in the def2-TZVPD basis with density fitting, in SMD's continuum of water at 25 °C, with SMD18's radii for Br and I and at least 2 Å for each metal. Elements past Kr have def2's scalar-relativistic core potentials, and there is no other relativity, no spin–orbit coupling and no counterpoise correction. The second continuum is C-PCM, with 1.2 times the van der Waals radii (1.32 Å for H, and at least 2.4 Å for metals) and no surface tensions. The values in a vacuum are on the same structures. There most ions with two or more negative charges don't bind their last electrons, which only the basis holds in. CCSD(T) is a composite estimate of its basis limit in a vacuum, with ωB97M-V's solvation energy added: Hartree–Fock in quadruple zeta, MP2's correlation extrapolated from triple and quadruple zeta (both by PySCF), and Psi4's DLPNO-CCSD(T) less its local MP2 in triple zeta, with its normal cut-offs, but for a tight one on pairs and looser ones on triples. The bases are jun-cc-pV(n+d)Z for H, B to F and Al to Cl, cc-pwCVnZ for the d block, and aug-cc-pwCVnZ less its highest diffuse shell for the heavier p block, with core potentials from Cu on. The d block's outer cores and the heavier p block's d shells are correlated, and other cores are frozen. On 14 small reactions of ours, the local approximation was 0.014 eV (0.6% of their mean size) from canonical CCSD(T) on average, and at most 0.04 eV (3%), and bound every complex a little too weakly.", "charges_and_bond_orders": "Charges, Wiberg's bond orders (both in intrinsic atomic orbitals) and frontier levels are ωB97M-V's in SMD. Atoms are numbered by their lines in that point's own structure, and angles are in degrees.", "free_energies": "A free energy adds to each method's energy the zero-point and thermal terms of a rigid rotor and harmonic oscillator, with Grimme's free-rotor entropy for soft modes, at 1 mol/L. Each state is the lowest arrangement that was found for it, with no symmetry number or entropy of conformers, so values are for one bond. Changes of conformer and of hydrogen bonds, the moves of protons away from an intermediate's centre or within the reactants' and products' complexes, and a metal's uptake of water are all taken to be fast.", "barriers_and_rates": "The barrier is the largest rise in free energy along the path, from the separate reactants, their complex, or any intermediate that is reached before that rise's top. B3LYP-D4, with estimated thermal terms, judges which minima off the path are so reached. But where such a minimum seemed deep enough to raise the barrier, and its way in lay within about 30 kJ/mol of that top, ωB97M-V at 25 °C settles it for all methods. Every method's barrier is along the path that is lowest by ωB97M-V, which needn't be its own lowest. Rates are Eyring's, with no tunnelling or recrossing. The continuum is that of pure water at 25 °C at every temperature, which is a rough stand-in for a hot or concentrated bath, and its own entropy is counted in the energy. Bringing molecules together costs a gas's entropy here, so a barrier from the separate reactants probably grows too fast with temperature, by roughly 15 kJ/mol in 100 K, and these rates give no reliable activation energy."}, "known_errors": "These calculations missed their check against measurements, in every method. On 31 measured rates of molecules in water, ωB97M-V's barriers are 13 kJ/mol (17%) off on average, which is over a hundredfold in rate. It orders 49 of 53 clearly different pairs of molecules' rates rightly, but its differences are about as far off as the measured ones are large. Against 19 etch rates of Si, Ge and their compounds, each taken as one site's barrier, it's 27 kJ/mol (30%) off, and orders only 16 of 21 clear pairs rightly, so it doesn't predict selectivities. Its 22 activation energies are 30 kJ/mol (51%) too low on average. No molecule tested an oxidation, fluoride's attack on Si, or any bond of Si or Ge but Si–O, and nothing tested HfO₂, ZrO₂, a low-k film or any III–V compound but AlN. For Si–Si and Si–H bonds, ωB97M-V's barriers are 4 kJ/mol (5%) off on average against five etch rates of silicon, in baths with no oxidant. Water's own path also runs in such a bath, so a barrier above water's doesn't mean that this etchant slows the step. In our own tests, three new searches in place of the one, with an earlier and less thorough way of following them up, moved 102 barriers by 4 kJ/mol (6%) on average, 13 of them by over 10, and by at most 26. Converging and vibrating the structures again in a triple-zeta basis on every atom moved 21 smaller cases' barriers by 1.2 kJ/mol (1.4%) on average, and by at most 4. The forces leave out the grid's response. Adding it, on a finer grid, moved 34 structures' free energies by 0.3 kJ/mol on average (0.4% of a typical barrier), and by at most 3.", "separate_reactants": {"about": "The zero of every level is the cluster alone at 1 mol/L, and the etchant together with its waters at 1 mol/L, each in the continuum.", "cluster": {"centre": "Si2", "centre's_charge": 0.86, "centre's_neighbours": [{"atoms": "Si2–Si3", "group": "SiH₂(O), which leaves", "length_ang": 2.352, "bond_order": 0.94, "charge": 0.82}, {"atoms": "Si2–O1", "group": "OH", "length_ang": 1.669, "bond_order": 0.75, "charge": -0.91, "hydrogen_bonds_accepted": 0, "angle_from_the_leaving_atom": 112}, {"atoms": "Si2–H6", "group": "H", "length_ang": 1.483, "bond_order": 0.93, "charge": -0.15, "angle_from_the_leaving_atom": 111}, {"atoms": "Si2–H7", "group": "H", "length_ang": 1.49, "bond_order": 0.9, "charge": -0.18, "angle_from_the_leaving_atom": 109}], "highest_filled_eV": -9.761, "lowest_empty_eV": 0.737}, "etchant_with_its_waters": {"molecules": "OH⁻ + 3 H₂O", "highest_filled_eV": -9.85}}, "mechanism": "associative: the centre takes a new group, and the bond breaks afterwards", "lowest_path_found": [{"point": "the reactants' complex", "molecules": "Si₂H₅O₂⁻ + 4 H₂O", "free_energy_at_25_C_kJ_per_mol": {"ωB97M-V": -17.4, "PBE0-D3(BJ)": -22.3, "r²SCAN-D4": -26.9, "LC-ωPBE-D3(BJ)": -13.4, "CCSD(T)": -18.2, "ωB97M-V in C-PCM": -23.5}, "energy_without_thermal_terms_by_ωB97M-V_kJ_per_mol": -88.4, "centre": "Si2", "centre's_charge": 0.81, "centre's_neighbours": [{"atoms": "Si2–Si3", "group": "SiH₂(O), which leaves", "length_ang": 2.363, "bond_order": 0.91, "charge": 0.79}, {"atoms": "Si2–O1", "group": "O", "length_ang": 1.62, "bond_order": 0.89, "charge": -1.03, "hydrogen_bonds_accepted": 3, "angle_from_the_leaving_atom": 113}, {"atoms": "Si2–H10", "group": "H", "length_ang": 1.501, "bond_order": 0.88, "charge": -0.2, "angle_from_the_leaving_atom": 108}, {"atoms": "Si2–H11", "group": "H", "length_ang": 1.502, "bond_order": 0.88, "charge": -0.2, "angle_from_the_leaving_atom": 107}]}, {"point": "saddle 1", "what": "Between the two ends of its descents, Si2–O6 forms and H16 moves from O6 to O8.", "unstable_mode_per_cm": "785i", "that_mode_mostly_changes": ["O6–H16", "O8–H16"], "free_energy_at_25_C_kJ_per_mol": {"ωB97M-V": 21.3, "PBE0-D3(BJ)": 19.6, "r²SCAN-D4": 12.2, "LC-ωPBE-D3(BJ)": 25.5, "CCSD(T)": 27.5, "ωB97M-V in C-PCM": 13.0}, "energy_without_thermal_terms_by_ωB97M-V_kJ_per_mol": -42.2, "centre": "Si2", "centre's_charge": 0.8, "centre's_neighbours": [{"atoms": "Si2–Si3", "group": "SiH₂(O), which leaves", "length_ang": 2.349, "bond_order": 0.93, "charge": 0.82}, {"atoms": "Si2–O1", "group": "OH", "length_ang": 1.711, "bond_order": 0.65, "charge": -0.94, "hydrogen_bonds_accepted": 0, "angle_from_the_leaving_atom": 108}, {"atoms": "Si2–O6", "group": "OH", "length_ang": 2.533, "bond_order": 0.15, "charge": -0.83, "hydrogen_bonds_accepted": 2, "angle_from_the_leaving_atom": 77}, {"atoms": "Si2–H10", "group": "H", "length_ang": 1.486, "bond_order": 0.9, "charge": -0.19, "angle_from_the_leaving_atom": 115}, {"atoms": "Si2–H11", "group": "H", "length_ang": 1.479, "bond_order": 0.92, "charge": -0.17, "angle_from_the_leaving_atom": 115}], "other_changing_bonds": [{"atoms": "O6–H16", "length_ang": 1.24, "bond_order": 0.41}, {"atoms": "O8–H16", "length_ang": 1.186, "bond_order": 0.46}]}, {"point": "intermediate 1", "what": "an adduct", "molecules": "Si₂H₇O₃⁻ + 3 H₂O", "free_energy_at_25_C_kJ_per_mol": {"ωB97M-V": 9.2, "PBE0-D3(BJ)": 12.1, "r²SCAN-D4": 8.9, "LC-ωPBE-D3(BJ)": 16.0, "CCSD(T)": 13.3, "ωB97M-V in C-PCM": 3.4}, "energy_without_thermal_terms_by_ωB97M-V_kJ_per_mol": -70.9, "centre": "Si2", "centre's_charge": 0.85, "centre's_neighbours": [{"atoms": "Si2–Si3", "group": "SiH₂(O), which leaves", "length_ang": 2.353, "bond_order": 0.91, "charge": 0.74}, {"atoms": "Si2–O1", "group": "OH", "length_ang": 1.825, "bond_order": 0.5, "charge": -0.98, "hydrogen_bonds_accepted": 0, "angle_from_the_leaving_atom": 87}, {"atoms": "Si2–O6", "group": "OH", "length_ang": 1.899, "bond_order": 0.43, "charge": -0.87, "hydrogen_bonds_accepted": 2, "angle_from_the_leaving_atom": 93}, {"atoms": "Si2–H10", "group": "H", "length_ang": 1.497, "bond_order": 0.88, "charge": -0.22, "angle_from_the_leaving_atom": 120}, {"atoms": "Si2–H11", "group": "H", "length_ang": 1.493, "bond_order": 0.89, "charge": -0.2, "angle_from_the_leaving_atom": 121}]}, {"point": "saddle 2", "what": "Between the two ends of its descents, Si2–Si3 breaks.", "unstable_mode_per_cm": "133i", "that_mode_mostly_changes": ["Si2–Si3"], "free_energy_at_25_C_kJ_per_mol": {"ωB97M-V": 25.4, "PBE0-D3(BJ)": 33.4, "r²SCAN-D4": 32.9, "LC-ωPBE-D3(BJ)": 47.7, "CCSD(T)": 35.4, "ωB97M-V in C-PCM": 17.0}, "energy_without_thermal_terms_by_ωB97M-V_kJ_per_mol": -49.0, "centre": "Si2", "centre's_charge": 1.21, "centre's_neighbours": [{"atoms": "Si2–Si3", "group": "SiH₂(O), which leaves", "length_ang": 2.886, "bond_order": 0.43, "charge": 0.32}, {"atoms": "Si2–O1", "group": "OH", "length_ang": 1.697, "bond_order": 0.65, "charge": -0.97, "hydrogen_bonds_accepted": 0, "angle_from_the_leaving_atom": 174}, {"atoms": "Si2–O5", "group": "OH", "length_ang": 1.695, "bond_order": 0.66, "charge": -0.9, "hydrogen_bonds_accepted": 1, "angle_from_the_leaving_atom": 87}, {"atoms": "Si2–H10", "group": "H", "length_ang": 1.479, "bond_order": 0.86, "charge": -0.2, "angle_from_the_leaving_atom": 83}, {"atoms": "Si2–H11", "group": "H", "length_ang": 1.486, "bond_order": 0.83, "charge": -0.23, "angle_from_the_leaving_atom": 73}]}, {"point": "intermediate 2", "what": "an intermediate with the bond broken and a new group on the centre", "molecules": "SiH₄O₂ + SiH₃O⁻ + 3 H₂O", "free_energy_at_25_C_kJ_per_mol": {"ωB97M-V": -5.8, "PBE0-D3(BJ)": 3.3, "r²SCAN-D4": -1.4, "LC-ωPBE-D3(BJ)": 18.2, "CCSD(T)": 2.1, "ωB97M-V in C-PCM": -15.2}, "energy_without_thermal_terms_by_ωB97M-V_kJ_per_mol": -75.2, "centre": "Si2", "centre's_charge": 1.36, "centre's_neighbours": [{"atoms": "Si2–Si3", "group": "SiH₂(O), which leaves", "length_ang": 4.138, "bond_order": 0, "charge": 0.21}, {"atoms": "Si2–O1", "group": "OH", "length_ang": 1.644, "bond_order": 0.78, "charge": -0.95, "hydrogen_bonds_accepted": 0, "angle_from_the_leaving_atom": 94}, {"atoms": "Si2–O7", "group": "OH", "length_ang": 1.65, "bond_order": 0.76, "charge": -0.92, "hydrogen_bonds_accepted": 1, "angle_from_the_leaving_atom": 46}, {"atoms": "Si2–H10", "group": "H", "length_ang": 1.485, "bond_order": 0.86, "charge": -0.22, "angle_from_the_leaving_atom": 78}, {"atoms": "Si2–H11", "group": "H", "length_ang": 1.478, "bond_order": 0.9, "charge": -0.19, "angle_from_the_leaving_atom": 152}]}, {"point": "saddle 3", "what": "Between the two ends of its descents, H18 moves from O7 to Si3.", "unstable_mode_per_cm": "1010i", "that_mode_mostly_changes": ["O7–H18", "Si3–H18"], "free_energy_at_25_C_kJ_per_mol": {"ωB97M-V": -0.3, "PBE0-D3(BJ)": 6.5, "r²SCAN-D4": -5.4, "LC-ωPBE-D3(BJ)": 21.6, "CCSD(T)": 8.9, "ωB97M-V in C-PCM": -8.6}, "energy_without_thermal_terms_by_ωB97M-V_kJ_per_mol": -66.8, "centre": "Si2", "centre's_charge": 1.36, "centre's_neighbours": [{"atoms": "Si2–Si3", "group": "SiH₂(O), which leaves", "length_ang": 4.0, "bond_order": 0, "charge": 0.39}, {"atoms": "Si2–O1", "group": "OH", "length_ang": 1.654, "bond_order": 0.75, "charge": -0.95, "hydrogen_bonds_accepted": 0, "angle_from_the_leaving_atom": 78}, {"atoms": "Si2–O7", "group": "OH", "length_ang": 1.634, "bond_order": 0.82, "charge": -0.98, "hydrogen_bonds_accepted": 1, "angle_from_the_leaving_atom": 45}, {"atoms": "Si2–H10", "group": "H", "length_ang": 1.487, "bond_order": 0.86, "charge": -0.22, "angle_from_the_leaving_atom": 96}, {"atoms": "Si2–H11", "group": "H", "length_ang": 1.488, "bond_order": 0.86, "charge": -0.22, "angle_from_the_leaving_atom": 150}], "other_changing_bonds": [{"atoms": "Si3–H18", "length_ang": 1.904, "bond_order": 0.47}, {"atoms": "O7–H18", "length_ang": 1.176, "bond_order": 0.45}]}, {"point": "the products' complex", "molecules": "SiH₄O₂ + SiH₃O⁻ + 3 H₂O", "free_energy_at_25_C_kJ_per_mol": {"ωB97M-V": -144.9, "PBE0-D3(BJ)": -129.6, "r²SCAN-D4": -148.5, "LC-ωPBE-D3(BJ)": -127.0, "CCSD(T)": -140.8, "ωB97M-V in C-PCM": -154.8}, "energy_without_thermal_terms_by_ωB97M-V_kJ_per_mol": -216.5, "centre": "Si2", "centre's_charge": 1.37, "centre's_neighbours": [{"atoms": "Si2–Si3", "group": "SiH₃(O), which leaves", "length_ang": 4.948, "bond_order": 0, "charge": 1.02}, {"atoms": "Si2–O1", "group": "OH", "length_ang": 1.648, "bond_order": 0.77, "charge": -0.95, "hydrogen_bonds_accepted": 0}, {"atoms": "Si2–O5", "group": "OH", "length_ang": 1.636, "bond_order": 0.8, "charge": -0.96, "hydrogen_bonds_accepted": 0}, {"atoms": "Si2–H10", "group": "H", "length_ang": 1.488, "bond_order": 0.85, "charge": -0.24}, {"atoms": "Si2–H11", "group": "H", "length_ang": 1.479, "bond_order": 0.89, "charge": -0.2}]}], "barrier": {"at_25_C_kJ_per_mol": {"ωB97M-V": 42.8, "PBE0-D3(BJ)": 55.8, "r²SCAN-D4": 59.8, "LC-ωPBE-D3(BJ)": 61.1, "CCSD(T)": 53.6, "ωB97M-V in C-PCM": 40.6}, "range_over_the_methods_kJ_per_mol": 20.5, "that_range_as_percent_of_ωB97M-V's_barrier": 48, "by_ωB97M-V_it_runs": "from the reactants' complex to saddle 2", "its_parts_by_ωB97M-V_kJ_per_mol": {"energy_in_a_vacuum": 44.5, "the_continuum": -5.1, "zero_point_energy": 0.5, "thermal_enthalpy": -2.0, "minus_T_times_entropy": 4.8}, "the_same_rise_by_the_structures'_B3LYP-D4_kJ_per_mol": 68.5}, "rates": [{"celsius": 25, "barrier_by_ωB97M-V_kJ_per_mol": 42.8, "log10_of_the_rate_per_second_with_1_mol_per_L_of_etchant": {"ωB97M-V": 5.3, "PBE0-D3(BJ)": 3.0, "r²SCAN-D4": 2.3, "LC-ωPBE-D3(BJ)": 2.1, "CCSD(T)": 3.4, "ωB97M-V in C-PCM": 5.7}, "log10_of_the_dilute_rate_constant_from_the_separate_reactants_by_ωB97M-V_L_per_mol_s": 8.3}, {"celsius": 80, "barrier_by_ωB97M-V_kJ_per_mol": 43.4, "log10_of_the_rate_per_second_with_1_mol_per_L_of_etchant": {"ωB97M-V": 6.5, "PBE0-D3(BJ)": 4.5, "r²SCAN-D4": 3.9, "LC-ωPBE-D3(BJ)": 3.8, "CCSD(T)": 4.9, "ωB97M-V in C-PCM": 6.8}}], "another_path": {"mechanism": "associative: the centre takes a new group, and the bond breaks afterwards", "points": ["the reactants' complex", "saddle 1", "intermediate 1", {"point": "saddle 4", "what": "Between the two ends of its descents, Si2–Si3 breaks and H15 moves from O5 to Si3.", "unstable_mode_per_cm": "116i", "that_mode_mostly_changes": ["Si2–Si3", "Si3–H15"], "free_energy_at_25_C_kJ_per_mol": {"ωB97M-V": 32.0, "PBE0-D3(BJ)": 42.1, "r²SCAN-D4": 41.2, "LC-ωPBE-D3(BJ)": 56.6, "CCSD(T)": 39.8, "ωB97M-V in C-PCM": 25.5}, "energy_without_thermal_terms_by_ωB97M-V_kJ_per_mol": -42.9, "centre": "Si2", "centre's_charge": 1.26, "centre's_neighbours": [{"atoms": "Si2–Si3", "group": "SiH₂(O), which leaves", "length_ang": 3.131, "bond_order": 0.29, "charge": 0.24}, {"atoms": "Si2–O1", "group": "OH", "length_ang": 1.692, "bond_order": 0.67, "charge": -0.89, "hydrogen_bonds_accepted": 1, "angle_from_the_leaving_atom": 171}, {"atoms": "Si2–O5", "group": "OH", "length_ang": 1.677, "bond_order": 0.68, "charge": -0.91, "hydrogen_bonds_accepted": 1, "angle_from_the_leaving_atom": 82}, {"atoms": "Si2–H10", "group": "H", "length_ang": 1.477, "bond_order": 0.87, "charge": -0.2, "angle_from_the_leaving_atom": 81}, {"atoms": "Si2–H11", "group": "H", "length_ang": 1.475, "bond_order": 0.86, "charge": -0.2, "angle_from_the_leaving_atom": 72}], "other_changing_bonds": [{"atoms": "Si3–H15", "length_ang": 2.626, "bond_order": 0.06}]}, "the products' complex"], "barrier_at_25_C_kJ_per_mol": {"ωB97M-V": 49.4, "PBE0-D3(BJ)": 64.5, "r²SCAN-D4": 68.1, "LC-ωPBE-D3(BJ)": 70.0, "CCSD(T)": 58.0, "ωB97M-V in C-PCM": 49.0}}, "net_reaction": {"about": "That bond's reaction with the neutral reagent, between separate molecules in the continuum with no explicit water, each at 1 mol/L but for water, which is pure. Against eight measured equilibria, ωB97M-V's net reactions are 28 kJ/mol (109%) too favourable for the four in which HF replaces a borate's OH, and 6 (47%) off on average for the rest.", "smiles": "O + O[SiH2][SiH2]O >> O[SiH2]O + O[SiH3]", "free_energy_at_25_C_kJ_per_mol": {"ωB97M-V": -128.6, "PBE0-D3(BJ)": -107.6, "r²SCAN-D4": -121.7, "LC-ωPBE-D3(BJ)": -114.0, "CCSD(T)": -124.3, "ωB97M-V in C-PCM": -132.5}, "energy_without_thermal_terms_by_ωB97M-V_kJ_per_mol": -113.8}, "starts_in_the_search": 8001, "series": ["SiH₂(OH) bound to a substituted Si, in which what changes is the group that leaves", "SiH₂(OH)–SiH₂OH with each etchant"], "structures_ang": {"the separate cluster": ["O 0.184 1.760 1.407", "Si 0.447 0.121 1.236", "Si -0.037 -0.640 -0.936", "O -1.644 -0.289 -1.219", "H 0.622 2.364 0.788", "H -0.447 -0.508 2.238", "H 1.857 -0.229 1.565", "H 0.211 -2.105 -1.042", "H 0.825 0.032 -1.949", "H -2.019 -0.505 -2.087"], "the reactants' complex": ["O -0.927 -0.383 0.547", "Si 0.328 -0.757 1.501", "Si 2.313 0.363 0.875", "O 2.750 0.106 -0.713", "O -0.846 1.930 -0.717", "O -0.939 -1.567 -1.815", "O -3.410 -0.470 1.442", "O 0.755 0.525 -2.493", "H -0.896 1.080 -0.178", "H 0.619 -2.229 1.494", "H 0.081 -0.416 2.942", "H 2.184 1.833 1.131", "H 3.477 -0.102 1.683", "H 2.042 0.247 -1.400", "H -0.389 2.566 -0.147", "H -0.957 -1.168 -0.889", "H -0.550 -2.447 -1.704", "H -3.627 0.441 1.689", "H -2.461 -0.427 1.116", "H 0.219 -0.298 -2.402", "H 0.233 1.173 -1.962"], "saddle 1": ["O 3.342 -0.062 0.886", "Si 1.746 -0.458 0.414", "Si 1.564 -0.037 -1.890", "O 0.609 1.279 -2.233", "O -1.642 -0.903 2.388", "O -0.700 -0.901 -0.073", "O -2.418 1.730 1.595", "O -1.705 1.101 -0.990", "H 4.056 -0.504 0.403", "H 1.583 -1.883 0.801", "H 1.006 0.477 1.290", "H 1.071 -1.255 -2.602", "H 2.891 0.292 -2.489", "H -0.309 1.279 -1.817", "H -1.257 -0.982 1.460", "H -1.273 0.078 -0.574", "H -0.849 -1.680 -0.628", "H -2.180 0.870 2.001", "H -2.206 1.589 0.639", "H -2.456 0.886 -1.562", "H -0.875 -0.918 2.980"], "intermediate 1": ["O 1.043 -3.145 0.276", "Si 0.302 -1.572 0.832", "Si -0.009 -1.064 -1.445", "O -0.669 0.417 -1.897", "O -2.485 1.105 -0.006", "O -0.536 0.032 1.406", "O 1.087 2.568 -1.499", "O 1.140 2.115 1.253", "H 1.933 -3.037 -0.091", "H 1.551 -1.149 1.540", "H -0.723 -2.356 1.583", "H -0.836 -2.148 -2.064", "H 1.298 -1.112 -2.162", "H -1.420 0.721 -1.324", "H -1.823 0.681 0.620", "H 0.524 1.329 1.320", "H -0.751 -0.008 2.350", "H 1.168 2.466 -0.523", "H 0.476 1.840 -1.745", "H 1.999 1.783 1.556", "H -3.268 0.535 0.021"], "saddle 2": ["O -2.443 0.516 1.284", "Si -0.801 0.929 1.182", "Si 1.923 1.765 0.724", "O 2.506 0.865 -0.661", "O -0.166 -0.504 1.825", "O 1.086 -0.946 -2.057", "O -3.028 -1.637 -0.450", "O -0.403 -2.402 -0.238", "H -2.723 -0.217 0.691", "H -0.829 2.134 2.038", "H -0.639 1.137 -0.280", "H 3.241 2.120 1.417", "H 1.658 3.144 0.117", "H 3.214 1.270 -1.185", "H 0.797 -0.416 1.920", "H 1.594 -0.256 -1.549", "H 0.471 -0.442 -2.611", "H -3.205 -1.311 -1.346", "H -2.095 -1.972 -0.479", "H -0.286 -1.860 0.573", "H 0.129 -1.918 -0.916"], "intermediate 2": ["O 0.993 1.263 -1.915", "Si -0.604 1.042 -2.241", "Si -1.570 -0.006 1.644", "O 0.133 0.144 2.104", "O 0.445 -2.508 -1.435", "O 1.769 -1.819 0.955", "O -1.225 -0.318 -1.543", "O 1.615 1.840 0.624", "H 1.243 1.497 -0.978", "H -1.381 2.219 -1.777", "H -0.705 0.868 -3.705", "H -2.021 -1.089 2.624", "H -2.170 1.165 2.422", "H 1.191 -1.140 1.369", "H 0.321 0.229 3.051", "H 1.302 -2.076 0.130", "H -0.200 -1.766 -1.520", "H -1.453 -0.234 -0.534", "H -0.100 -3.303 -1.338", "H 1.065 1.249 1.206", "H 1.351 2.743 0.858"], "saddle 3": ["O 0.085 2.145 -1.497", "Si -1.027 1.145 -2.204", "Si -1.493 0.282 1.675", "O 0.186 0.255 2.162", "O 1.052 -1.645 -1.124", "O 1.166 -2.326 1.604", "O -1.252 -0.226 -1.344", "O 1.878 0.802 0.043", "H 0.794 1.706 -0.955", "H -2.265 1.960 -2.319", "H -0.579 0.759 -3.570", "H -2.159 -0.571 2.740", "H -1.950 1.647 2.159", "H 0.859 -1.444 1.905", "H 0.393 0.563 3.058", "H 1.163 -2.235 0.627", "H 0.170 -1.216 -1.281", "H -1.450 -0.071 -0.195", "H 1.268 -2.129 -1.934", "H 1.821 -0.065 -0.411", "H 1.340 0.666 0.860"], "the products' complex": ["O -1.797 1.851 1.390", "Si -2.014 1.592 -0.223", "Si 0.891 -2.070 -1.845", "O 0.476 -0.998 -0.711", "O -1.882 0.023 -0.667", "O 1.886 1.183 -0.231", "O 0.662 1.178 2.257", "O 0.393 -1.555 1.871", "H 0.413 -1.407 0.877", "H -1.032 2.408 -0.986", "H -3.400 2.021 -0.513", "H 1.215 -3.413 -1.273", "H -0.199 -2.290 -2.845", "H 0.553 0.197 2.276", "H 2.096 -1.642 -2.621", "H 1.367 0.356 -0.475", "H -0.948 -0.392 -0.707", "H -0.892 1.644 1.761", "H 1.172 1.317 1.422", "H -0.500 -1.880 2.058", "H 1.541 1.876 -0.814"], "saddle 4": ["O -1.147 0.767 2.257", "Si 0.256 0.924 1.324", "Si 2.541 1.233 -0.795", "O 1.925 0.868 -2.381", "O 0.851 -0.642 1.385", "O -0.375 -0.779 -2.448", "O -0.966 -2.169 -0.151", "O -3.090 -0.828 1.081", "H -1.042 0.512 3.187", "H 1.092 1.924 2.018", "H -0.345 1.373 0.055", "H 4.044 1.171 -1.084", "H 2.459 2.768 -0.791", "H 1.137 0.287 -2.356", "H 1.673 -0.624 0.847", "H -0.600 -1.307 -1.640", "H -0.274 -1.435 -3.154", "H -1.798 -1.782 0.207", "H -0.273 -1.783 0.427", "H -2.469 -0.210 1.534", "H -3.601 -0.268 0.477"]}, "run_times": ["search by a learned potential (OrbMol-v2) plus a model of solvation, 2 runs (11 to 21 atoms): 298 to 1,037 s each on 16 vCPUs (AMD EPYC, Intel Xeon).", "convergence of saddles, with the descents to their ends, by B3LYP-D4 in C-PCM water, in PySCF, 4 runs (21 atoms): 297 to 436 s each on 8 vCPUs (AMD EPYC).", "relaxation of the lowest candidates by B3LYP-D4 in C-PCM water, in PySCF, 4 runs (21 atoms): 191 to 251 s each on 8 vCPUs (AMD EPYC).", "vibrations by B3LYP-D4 in C-PCM water, in PySCF, 8 runs (21 atoms): 324 to 522 s each on 16 vCPUs (AMD EPYC, Intel Xeon).", "search by a learned potential (OrbMol-v2) plus a model of solvation, 4 runs (3 to 10 atoms): 10 to 201 s each on 4 vCPUs (AMD EPYC, Intel Xeon).", "relaxation of the lowest candidates by B3LYP-D4 in C-PCM water, in PySCF, 5 runs (3 to 11 atoms): 17 to 108 s each on 4 vCPUs (AMD EPYC).", "vibrations by B3LYP-D4 in C-PCM water, in PySCF, 5 runs (3 to 11 atoms): 7 to 207 s each on 4 vCPUs (AMD EPYC, Intel Xeon).", "def2-TZVPD single points in PySCF, in four functionals in SMD water, and in ωB97M-V also in C-PCM and a vacuum, 13 runs (3 to 21 atoms): 18 to 546 s each on 4 vCPUs (AMD EPYC, Intel Xeon)."]}